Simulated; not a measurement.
{"formula": "Rb2TiCl4F2", "space_group": "C2/m", "property": "orbital make-up of the electronic states", "method": {"name": "r²SCAN+rVV10, with Löwdin's projections of the states", "program": "our DFT code", "known_error": "In our tests on 61 crystals, our DFT code and VASP agreed within 0.05 eV on a centre and 1 point on a share nine times in ten, but another choice of orbitals often changes a share by 10 to 60% of itself, and typically moves a centre by 0.1 eV, or by 0.3 for an early metal's d and 0.7 for a metal's p."}, "notes": ["Our DFT code projects the states on free atoms' orbitals, made orthogonal by Löwdin's method, and our own script averages over energy, so counts and shares are approximate.", "A shell's centre is the mean energy of the middle 80% of its filled states, over all its element's atoms, and its marks are the means around their 10% and 90% points. Its count includes its share of the bonds, so a formally empty shell has one too.", "What a shell has below the lowest energy that is counted, as in the 2s bands of N, O and F, is left out, so its count can be short.", "Energies are from the valence-band top, and states are counted down to −12 eV, or −17 for Rb 4p. A shell may have gaps between its marks, so its centre is a mean and needn't be a level. Weight in a distant band can pull a mark far out, and the centre too.", "The shares of the highest filled and the lowest empty state are means over any states that are degenerate with them. Those within 0.3 eV can differ, since a flatter band nearby can outweigh that state.", "The rest of the states lies in shells that aren't named, such as most elements' outer s, or in no orbital, as between the atoms. Most metals' empty p shells aren't projected on, so their neighbours' counts and shares take in part of that weight.", "These states are calculated without spin–orbit coupling, which would split Rb 4p.", "The remaining notes are on the crystal's structure and ground state.", "The gap of a halide in r²SCAN+rVV10 is typically 25 to 35% too narrow, by our tests."], "values": {"filled_shells": {"Rb 4p": {"electrons_per_atom": 6.0, "centre_eV": -8.39, "lower_mark_eV": -8.5, "upper_mark_eV": -8.3}, "Ti 3d": {"electrons_per_atom": 2.0, "centre_eV": -3.09, "lower_mark_eV": -4.5, "upper_mark_eV": -2.0}, "Cl 3p": {"electrons_per_atom": 5.5, "centre_eV": -1.36, "lower_mark_eV": -2.8, "upper_mark_eV": -0.5}, "F 2p": {"electrons_per_atom": 5.5, "centre_eV": -3.48, "lower_mark_eV": -4.6, "upper_mark_eV": -2.1}}, "shares_within_0.3_eV_of_the_valence_band_top_percent": {"Cl 3p": 99, "the rest": 1}, "shares_within_0.3_eV_of_the_conduction_band_bottom_percent": {"Ti 3d": 82, "Cl 3p": 15, "the rest": 2}, "shares_of_the_highest_filled_state_percent": {"Cl 3p": 100}, "shares_of_the_lowest_empty_state_percent": {"Ti 3d": 85, "Cl 3p": 11, "the rest": 4}}, "structure": {"cell": {"a": 9.174, "b": 9.836, "c": 6.676, "beta": 132.98}, "sites": [["Rb", "4g", 0, 0.2153, 0], ["Ti", "2c", 0, 0, 0.5], ["Cl", "4h", 0, 0.2413, 0.5], ["Cl", "4i", 0.2847, 0, 0.9747], ["F", "4i", 0.1535, 0, 0.4156]], "relaxed_in": "r²SCAN+rVV10", "starting_structure": "a calculated one, made by putting other elements into a structure from the Materials Project or the Crystallography Open Database and relaxing it with the learned potential PET-OMat"}, "ground_state": {"method": "r²SCAN+rVV10", "program": "our DFT code", "energy_above_hull_meV_per_atom": 19, "magnetic_order": "none"}, "notes_on_the_results": {"notes": ["The highest energy at which Rb 4p holds most of the states is −8.31 eV, and the next band begins 3.60 eV above that."]}, "run_times": {"this_property": ["Our DFT code, r²SCAN+rVV10 single point with density of states (9 atoms, 5×5×5 k-mesh, 1,200-point k-mesh for the density of states): 27 s on 16 vCPUs (Intel Xeon)."]}}